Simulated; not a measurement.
{"material": "amorphous Ge₃₅Te₅₂S₁₃", "family": "selector and phase-change alloys", "design": {"base": "Te", "second": "Ge", "second_percent": 35, "third": "S", "third_percent": 13, "fourth": null, "fourth_percent": 0}, "nominal_atomic_percent": {"Ge": 35.0, "S": 13.0, "Te": 52.0}, "method": "One cell of this glass, which learned potentials quenched from the melt and DFT then relaxed. One cell's values scatter about the glass's. The melts were cooled under a load, which was chosen to bring six trial glasses near their measured densities. So fast a quench leaves more disorder than a real glass has, and the composition may really crystallise or unmix. VASP then calculated the cells in r²SCAN+rVV10 at one k-point, without spin. A cell counts as relaxed if no force is over 0.15 eV/Å. A learned potential proposes how the ions follow a strain or a field, and directions in which it slides are pinned. That can leave one cell's modulus a fifth too high. The moduli are Voigt's averages, an upper bound. Neighbours are counted within 0.4 Å of the sum of their covalent radii but not across four-membered rings, and their means are over the atoms. The mean bond length averages each kind of bond's median. The formation energy is from the elements' crystals and molecules, whose runs had their own cutoff and k-meshes, with no correction. The electrons' responses are plain r²SCAN's. The spectrum is of independent electrons on a finer mesh, with the empty bands raised by HSE06's shift. Tauc's line is fitted where α is 100,000 to 400,000 per cm. The index is at 1550 nm, from that spectrum alone. The index leaves out the defects' absorption, below the Tauc gap or under 0.25 eV in r²SCAN. A nearly gapless cell's index can be a fifth from the others'.", "check_against_measurements": {"summary": "Against measurements on chalcogenide films and glasses, this method's mean error, and its root-mean-square error in a change, were: density 3% low and 4% (32 cases, and 1 with no value); Young's modulus 14% low and 20% (32 cases); index 7% high and 11% (18 cases); dielectric constant κ 4% high and 24% (8 cases, and 2 with no value); Tauc gap 22% low and 29% (27 cases). Over amorphous materials of all sorts, they were 1% high and 2% for 50 bond lengths, and 1% high and 13% for 53 coordination numbers. Between like materials the Tauc gap did no better than predicting no change. There were too few cases to judge dielectric constant κ. No formation energy or thermal conductivity was compared.", "properties": {"density": {"bar": "met", "least_change_taken_as_resolved": "10%"}, "Young's modulus": {"bar": "missed, with an error in a change of 20%, against a bar of 13% and 44% for predicting no change", "least_change_taken_as_resolved": "22%"}, "refractive index": {"bar": "missed, with an error in a change of 11%, against a bar of 3.5% and 22% for predicting no change", "least_change_taken_as_resolved": "13%"}, "mean bond length": {"bar": "missed, with an error in a change of 2.7% among films, against a bar of 2% and 22% for predicting no change", "least_change_taken_as_resolved": "4%"}, "mean coordination number": {"bar": "missed, with an error in a change of 13% (15% among films), against a bar of 10% and 69% for predicting no change", "least_change_taken_as_resolved": "17%"}}, "failed": {"Tauc gap, between like materials": "an error in a change of 29%, against a bar of 9% and 24% for predicting no change"}}, "atoms_in_the_cell": {"Ge": 35, "S": 13, "Te": 52}, "density_g_per_cm3": 5.018, "youngs_modulus_gpa": 24.853, "mean_coordination": 2.7, "mean_bond_length_angstrom": 2.571, "formation_energy_ev_per_atom": -0.019, "refractive_index": 3.951, "tauc_gap_ev": 0.474, "bulk_modulus_gpa": 17.035, "shear_modulus_gpa": 9.887, "hse06_gap_between_levels_at_gamma_ev": 0.76, "failures": ["It gave no response to a field. Its Born charges missed their sum rule by over 0.1 e an atom, as a stalled run's can, and it is left out."], "structure_from_the_learned_potential": {"cubic_cell_side_angstrom": 14.593, "positions_angstrom": {"Ge": [[4.773, 6.462, 1.568], [7.653, 13.926, 12.789], [10.561, 10.195, 8.681], [2.096, 12.113, 0.07], [0.332, 11.575, 2.822], [10.376, 1.266, 13.543], [0.175, 14.024, 3.4], [12.358, 2.34, 4.84], [8.01, 7.183, 3.098], [10.48, 7.104, 5.509], [6.994, 12.093, 9.572], [9.007, 12.691, 14.542], [12.648, 10.687, 5.866], [11.391, 6.521, 9.282], [6.205, 8.085, 13.373], [1.064, 3.839, 6.978], [2.539, 5.453, 4.231], [12.95, 9.536, 9.066], [0.538, 0.026, 7.057], [8.116, 5.09, 9.574], [4.582, 4.81, 11.632], [1.815, 6.117, 10.176], [7.389, 0.913, 1.537], [2.95, 9.844, 14.511], [6.998, 1.466, 9.549], [9.132, 3.683, 6.47], [12.815, 7.105, 2.606], [3.102, 2.766, 8.635], [3.545, 0.413, 0.09], [4.746, 3.211, 2.595], [9.692, 9.059, 0.682], [13.538, 12.705, 7.158], [9.273, 8.091, 11.301], [3.544, 12.329, 7.633], [4.077, 9.126, 4.112]], "S": [[6.081, 1.534, 3.258], [9.142, 0.611, 11.743], [5.577, 8.291, 2.551], [10.771, 5.185, 6.822], [6.21, 4.82, 2.025], [6.11, 13.159, 11.363], [14.53, 11.793, 0.593], [9.582, 8.15, 8.83], [4.484, 6.746, 13.98], [2.642, 5.979, 2.036], [9.939, 5.724, 11.016], [3.801, 3.625, 4.574], [8.93, 10.593, 13.796]], "Te": [[12.602, 10.493, 3.297], [7.887, 13.06, 2.249], [2.003, 9.428, 2.438], [11.401, 13.721, 8.317], [1.862, 10.902, 6.391], [1.972, 0.505, 4.949], [5.99, 1.121, 13.905], [12.769, 8.171, 11.179], [9.356, 2.669, 8.851], [2.969, 2.882, 0.713], [2.299, 13.82, 12.733], [7.621, 13.613, 7.522], [2.303, 14.225, 8.979], [9.122, 2.712, 0.76], [2.539, 8.56, 10.681], [0.124, 11.423, 9.355], [5.228, 13.665, 5.999], [3.432, 7.293, 5.85], [9.062, 9.703, 3.076], [13.594, 8.422, 6.824], [12.181, 8.466, 0.263], [12.118, 2.807, 12.355], [14.455, 5.633, 8.581], [6.79, 4.825, 6.119], [7.771, 7.411, 5.829], [11.406, 13.674, 14.545], [0.998, 2.582, 11.997], [5.409, 10.45, 14.049], [13.703, 2.135, 7.644], [1.008, 8.854, 12.955], [3.723, 2.221, 11.324], [4.02, 5.375, 8.964], [11.704, 5.236, 13.634], [13.688, 4.893, 1.037], [13.218, 12.194, 11.671], [0.074, 4.857, 4.588], [6.985, 3.642, 11.492], [8.344, 6.988, 14.418], [10.526, 5.741, 3.159], [3.535, 13.263, 1.974], [9.682, 1.806, 4.806], [1.207, 5.264, 12.568], [5.703, 11.095, 4.623], [12.945, 0.049, 10.428], [9.271, 11.373, 10.594], [12.521, 2.431, 1.834], [12.424, 14.228, 4.492], [6.556, 7.818, 10.84], [5.394, 2.1, 7.408], [14.507, 0.687, 1.088], [4.991, 10.574, 8.927], [10.11, 11.101, 6.308]]}}, "structure_relaxed_by_dft": {"cubic_cell_side_angstrom": 14.697, "positions_angstrom": {"Ge": [[4.837, 6.408, 1.402], [7.664, 13.953, 12.918], [10.733, 10.37, 8.756], [2.113, 11.98, 0.002], [0.15, 11.624, 2.715], [10.422, 1.23, 13.74], [0.103, 14.123, 3.325], [12.463, 2.503, 5.113], [7.817, 7.129, 3.115], [10.586, 7.092, 5.52], [7.28, 12.283, 9.633], [8.997, 12.659, 14.629], [12.688, 10.962, 5.819], [11.368, 6.617, 9.104], [6.292, 8.265, 13.517], [1.288, 4.037, 7.024], [2.599, 5.562, 4.071], [13.132, 9.746, 9.146], [0.646, 0.092, 6.947], [7.893, 5.258, 10.053], [4.626, 4.506, 12.044], [2.075, 6.189, 10.294], [7.354, 0.784, 1.561], [2.949, 9.64, 14.603], [6.7, 1.307, 9.338], [9.032, 3.752, 6.88], [12.947, 7.083, 2.742], [3.285, 2.895, 8.646], [3.604, 0.241, 0.017], [4.723, 3.143, 2.429], [9.659, 8.981, 0.709], [13.381, 13.207, 6.838], [9.449, 8.285, 11.34], [3.95, 12.442, 7.379], [3.283, 9.607, 4.761]], "S": [[6.014, 1.477, 3.231], [9.121, 0.651, 11.968], [5.598, 8.002, 2.658], [10.753, 5.243, 7.083], [6.182, 4.618, 1.606], [6.219, 13.06, 11.482], [14.592, 11.912, 0.496], [9.682, 8.351, 8.868], [4.521, 6.888, 13.916], [2.661, 6.035, 1.878], [10.054, 5.858, 10.915], [3.863, 3.723, 4.412], [8.923, 10.549, 13.92]], "Te": [[12.482, 10.629, 3.239], [7.916, 13.03, 2.274], [1.762, 9.45, 2.544], [11.46, 14.074, 8.451], [1.938, 10.971, 6.545], [1.836, 0.72, 4.725], [6.022, 1.086, 13.969], [13.006, 8.181, 11.195], [9.007, 2.804, 9.295], [2.896, 2.7, 0.588], [2.336, 13.776, 12.791], [7.942, 14.074, 7.922], [2.561, 14.309, 8.684], [9.27, 2.503, 1.056], [2.62, 8.69, 10.884], [0.119, 11.64, 9.58], [5.2, 13.273, 5.241], [3.566, 7.247, 5.844], [9.044, 9.602, 3.116], [13.653, 8.708, 6.796], [12.216, 8.495, 0.385], [12.161, 2.823, 12.591], [0.115, 5.806, 8.677], [6.739, 4.879, 6.285], [7.87, 7.453, 5.84], [11.421, 13.621, 14.596], [1.307, 2.541, 11.814], [5.447, 10.501, 14.543], [14.029, 2.263, 7.689], [0.725, 8.874, 12.857], [4.065, 1.887, 11.219], [4.382, 5.372, 9.335], [11.866, 5.378, 13.778], [13.896, 5.027, 1.013], [13.308, 12.437, 11.813], [0.169, 4.995, 4.644], [7.266, 4.275, 12.445], [8.398, 6.912, 14.365], [10.787, 5.559, 3.283], [3.442, 13.234, 1.928], [9.792, 1.877, 5.282], [1.391, 5.15, 12.609], [5.652, 10.694, 4.521], [13.024, 0.197, 10.557], [9.486, 11.439, 10.74], [12.721, 2.616, 1.918], [12.469, 14.435, 4.547], [6.664, 8.229, 10.96], [5.381, 2.1, 7.138], [14.346, 0.588, 0.988], [5.289, 10.727, 8.88], [10.143, 11.261, 6.403]]}}, "run_times": ["melt and quench on a learned NEP in LAMMPS, and an anneal on PET-MAD-S 1.6, 6 runs (100 atoms): 744 to 1,467 s each on 4 vCPUs (AMD EPYC, Intel Xeon).", "r²SCAN+rVV10 relaxation in VASP, 6 runs (100 atoms): 514 to 2,162 s each on 16 vCPUs (AMD EPYC, Intel Xeon).", "r²SCAN response to a field in VASP, 3 runs (100 atoms): 1,830 to 5,834 s each on 16 vCPUs (AMD EPYC, Intel Xeon).", "r²SCAN+rVV10 force constants in VASP, 2 runs (100 atoms): 549 to 939 s each on 16 vCPUs (AMD EPYC, Intel Xeon).", "r²SCAN+rVV10 elastic constants in VASP, 6 runs (100 atoms): 1,217 to 2,136 s each on 16 vCPUs (AMD EPYC, Intel Xeon).", "HSE06 levels in VASP, 4 runs (100 atoms): 213 to 440 s each on 16 vCPUs (AMD EPYC, Intel Xeon).", "r²SCAN optical spectrum in VASP, 4 runs (100 atoms): 920 to 1,282 s each on 16 vCPUs (AMD EPYC).", "r²SCAN response to a field in VASP, with no result: 215 s on 16 vCPUs (AMD EPYC)."]}